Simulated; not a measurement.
{"formula": "Ba4La2Cu6O13", "space_group": "Fmmm", "property": "orbital make-up of the electronic states", "method": {"name": "r²SCAN+U (U = 3 eV on Cu), with Löwdin's projections of the states", "program": "our DFT code", "known_error": "In our tests on eleven compounds of Cr to Ni, VASP's U, which acts on other orbitals than our DFT code's, gave the d states 1 to 9 points more of the valence edge, in one made the lowest empty state another band's, and moved the d states' centre up by up to 0.4 eV and the anion's p down by up to 0.6 in the five where those were compared, while another choice of orbitals often changes a share by 10 to 60% of itself."}, "notes": ["Our DFT code projects the states on free atoms' orbitals, made orthogonal by Löwdin's method, and our own script averages over energy, so counts and shares are approximate.", "A shell's centre is the mean energy of the middle 80% of its filled states, over all its element's atoms, and its marks are the means around their 10% and 90% points. Its count includes its share of the bonds, so a formally empty shell has one too.", "What a shell has below the lowest energy that is counted, as in the 2s bands of N, O and F, is left out, so its count can be short.", "Energies are from the valence-band top, and states are counted down to −12 eV, or −17 for Ba 5p. A shell may have gaps between its marks, so its centre is a mean and needn't be a level. Weight in a distant band can pull a mark far out, and the centre too.", "The U lowers the filled states of the shell that it acts on and raises the empty ones, so these figures depend on its size.", "The shares of the highest filled and the lowest empty state are means over any states that are degenerate with them. Those within 0.3 eV can differ, since a flatter band nearby can outweigh that state.", "The rest of the states lies in shells that aren't named, such as most elements' outer s, or in no orbital, as between the atoms. Most metals' empty p shells aren't projected on, so their neighbours' counts and shares take in part of that weight.", "The empty d shell of Ba is projected on for the shares, and not for the counts.", "The d shells of Ba and La are wide enough to take in part of the neighbours' states, so their weight in the filled states can be too high.", "The f shell of La is empty in the free atom, so its count is mixed in from other states, and its weight in the filled states depends much on the projection.", "These states are calculated without spin–orbit coupling, which would split Ba 5p.", "The remaining notes are on the crystal's structure and ground state.", "In our tests on ten oxides and oxychlorides of divalent Cu, the gap in r²SCAN with a U missed measured ones by 0.4 eV on average, and was from 1.0 too narrow to 0.4 too wide.", "r²SCAN+U can choose the wrong magnetic order, or give one to a crystal that really has none."], "caution": "The crystal's structure or ground state is in some doubt; see the notes after the results.", "values": {"filled_shells": {"Ba 5p": {"electrons_per_atom": 5.9, "centre_eV": -11.0, "lower_mark_eV": -11.3, "upper_mark_eV": -10.0}, "La 5d": {"electrons_per_atom": 1.2, "centre_eV": -2.9, "lower_mark_eV": -5.3, "upper_mark_eV": -1.3}, "La 4f": {"electrons_per_atom": 0.3, "centre_eV": -1.67, "lower_mark_eV": -4.3, "upper_mark_eV": -0.7}, "Cu 3d": {"electrons_per_atom": 9.2, "centre_eV": -3.63, "lower_mark_eV": -5.1, "upper_mark_eV": -1.3}, "O 2p": {"electrons_per_atom": 5.1, "centre_eV": -2.16, "lower_mark_eV": -4.9, "upper_mark_eV": -0.6}}, "shares_within_0.3_eV_of_the_valence_band_top_percent": {"O 2p": 72, "Cu 3d": 21, "Ba 5d": 2, "the rest": 4}, "shares_within_0.3_eV_of_the_conduction_band_bottom_percent": {"Cu 3d": 48, "O 2p": 35, "Ba 5d": 5, "the rest": 11}, "shares_of_the_highest_filled_state_percent": {"O 2p": 75, "Cu 3d": 19, "Ba 5d": 1, "La 4f": 1, "La 5d": 1, "the rest": 3}, "shares_of_the_lowest_empty_state_percent": {"Cu 3d": 69, "O 2p": 14, "La 4f": 1, "La 5d": 1, "the rest": 15}}, "structure": {"cell": {"a": 7.794, "b": 7.945, "c": 23.758}, "sites": [["Ba", "16n", 0.2427, 0, 0.0941], ["La", "8d", 0.25, 0, 0.25], ["Cu", "8h", 0, 0.2366, 0], ["Cu", "16m", 0, 0.2482, 0.3258], ["O", "4a", 0, 0, 0], ["O", "8i", 0, 0, 0.182], ["O", "8i", 0, 0, 0.3151], ["O", "16j", 0.25, 0.25, 0.1838], ["O", "16m", 0, 0.2259, 0.4245]], "relaxed_in": "r²SCAN+U (U = 3 eV on Cu)", "starting_structure": "a calculated one from the Materials Project"}, "ground_state": {"method": "r²SCAN+U", "program": "our DFT code", "energy_above_hull_meV_per_atom": 0, "magnetic_order": "antiferromagnetic"}, "notes_on_the_results": {"notes": ["The highest energy at which Ba 5p holds most of the states is −10.57 eV, and the next band begins 4.10 eV above that.", "The remaining notes are on the crystal's structure and ground state.", "The electrons with a U may settle in several states, and this is the lowest that a search found in this cell."]}, "run_times": {"this_property": ["Our DFT code, r²SCAN+U single point with density of states, 2 runs (25 atoms, 5×5×5 k-mesh, 10×10×10 k-mesh for the density of states, spin-polarised): 6.2 to 7.1 min each on 16 vCPUs (AMD EPYC).", "Of these, the runs added for the analysis of the shells (methods run: r²SCAN+U) used 1.7 vCPU-hours.", "Of these, the runs added for the analysis of the band edges (methods run: r²SCAN+U) used 1.9 vCPU-hours.", "A calculation may also rest on runs that weren't added for it."]}}